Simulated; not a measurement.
{"formula": "NaAlP2S6", "space_group": "Fdd2", "property": "band gap under pressure", "method": {"name": "r²SCAN, from cells of slightly less and more volume with the shape and atoms relaxed, at 0 K", "program": "dft", "known_error": "In our tests of r²SCAN on nine mostly stiff crystals without moments, the gap's dE/d ln V was on average 1.0 eV from the measured one and its dE/dP 7 meV per GPa, though a soft crystal's error per GPa can be many times that."}, "notes": ["The remaining notes are on the crystal's structure and ground state.", "The gap in r²SCAN is typically 20 to 30% too narrow, by our tests."], "caution": "Some of these results are doubtful; see the notes after them.", "values": {"gap_slope_with_pressure_meV_per_GPa": -2.6, "gap_slope_with_log_volume_eV": 0.05, "least_direct_gap_slope_with_log_volume_eV": -0.76, "hydrostatic_bulk_modulus_GPa": 19.3}, "structure": {"cell": {"a": 8.198, "b": 11.026, "c": 20.862}, "sites": [["Na", "8a", 0, 0, 0], ["Al", "8a", 0, 0, 0.3361], ["P", "16b", 0.1102, 0.4409, 0.6758], ["S", "16b", 0.0038, 0.2786, 0.8487], ["S", "16b", 0.03, 0.2392, 0.5099], ["S", "16b", 0.034, 0.267, 0.668]], "relaxed_in": "r²SCAN", "starting_structure": "a calculated one from the Materials Project"}, "ground_state": {"method": "r²SCAN", "program": "dft", "energy_above_hull_meV_per_atom": 0, "band_gap_eV": 3.06, "magnetic_order": "none"}, "notes_on_the_results": {"notes": ["With 2% less and more volume (steps of 0.02 in ln V), and the shape and atoms relaxed, the pressure changes by +0.40 and −0.37 GPa, which is a bulk modulus of 19.3 GPa. Each 1% of volume changes a by 0.73%, b by 0.19% and c by 0.08%.", "The r²SCAN gap changes by −2 meV when squeezed and by 0 meV when stretched, so dE/d ln V is 0.05 eV and dE/dP is −2.6 meV per GPa. The two sides differ, so that slope is rough.", "The least direct gap changes by +15 meV when squeezed and by −15 meV when stretched, so its dE/d ln V is −0.76 eV and its dE/dP is 39.6 meV per GPa.", "A slope of under 1 eV in the volume is within the method's error, so even its sign is unsure."]}, "run_times": {"this_property": ["r²SCAN relaxation in a fixed cell, 6 runs (20 atoms, 96 k-points): from 16 s (1 step) to 56 s (6 steps) on 16 vCPUs (AMD EPYC), summing to 3.6 min.", "r²SCAN single point with band energies, 3 runs (20 atoms, bands at 24 k-points): from 13 s (32 k-points) to 16 s (24 k-points) on 16 vCPUs (AMD EPYC), summing to 42 s.", "Together these used 69 vCPU-minutes."]}}